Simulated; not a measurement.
{"formula": "LaAu2In2", "space_group": "I4/mmm", "property": "surface energy and work function", "of": {"face": "(0 0 1)", "terminations": ["half a plane of Au, with La at 1.35 Å beneath it as cut", "half a plane of Au, with 2 In at 1.76 Å beneath it as cut"]}, "method": {"name": "r²SCAN on a slab", "program": "dft", "known_error": "In our r²SCAN tests, work functions were 0.2 eV too low on average and up to 0.7 (37 faces of 16 crystals), and five elements' mean surface energies within 21% of measurement; compounds' are untested."}, "notes": ["The surface stress is rough: in our test on one face of a metal, it went from 0.8 to 1.9 N/m with the mesh and the thickness.", "The cut leaves half of one plane on each side, and a face that ends in a whole plane can have very different values.", "The cut breaks 20.7 La–In (3.81 Å), 10.4 Au–In (2.82 Å), 10.4 La–Au (3.39 Å) and 2.6 Au–Au (2.70 Å) bonds per nm², for the two new faces together.", "The slab's two sides differ, so its energy and stress are their means, and any pair of numbers is in the order of the terminations.", "The slab is bare and stoichiometric. A learned potential (PET-OMat) chose its cut and starting positions, from which r²SCAN relaxed it, with its middle held. A reconstruction may have been missed, and no other thickness was tried.", "The values leave out spin–orbit coupling."], "values": {"mean_surface_energy_J_per_m2": 1.18, "work_function_eV": [3.57, 4.58], "mean_tensile_surface_stress_averaged_over_directions_N_per_m": 0.6, "outer_atoms_move_out_from_slab_middle_A": [{"Au": -0.04}, {"Au": -0.32}]}, "structure": {"cell": {"a": 4.392, "c": 12.456}, "sites": [["La", "2a", 0, 0, 0], ["Au", "4e", 0, 0, 0.3916], ["In", "4d", 0, 0.5, 0.25]], "relaxed_in": "r²SCAN", "starting_structure": "a calculated one from the Alexandria database", "slab": {"atoms": 30, "thickness_A": 18.7, "surface_cell": {"a": 4.39, "b": 8.78, "gamma": 90.0}}}, "ground_state": {"method": "r²SCAN", "program": "dft", "energy_above_hull_meV_per_atom": 0, "magnetic_order": "none"}, "notes_on_the_results": {"notes": ["Another cut of this face gives 1.17 J/m², as the mean of its two sides."]}, "run_times": {"this_property": ["The learned potential PET-OMat, first guess at the structure, which DFT may not use (5 atoms): 8 s on 4 vCPUs (AMD EPYC).", "The learned potential PET-OMat, screening and relaxations of candidate slabs, 3 runs (at most 112 atoms): from 39 s (1 face) to 3.1 min (12 faces) on 16 vCPUs, summing to 4.5 min.", "r²SCAN relaxation in a fixed cell, 5 runs (cell with vacuum): from 44 s (20 atoms, 81 k-points, 4 steps) to 2.0 min (40 atoms, 30 k-points, 5 steps) on 16 vCPUs, summing to 6.8 min.", "r²SCAN single point, 8 runs: from 43 s (30 atoms, 72 k-points, cell with vacuum) to 2.2 min (40 atoms, 56 k-points, cell with vacuum) on 16 vCPUs, summing to 9.5 min.", "r²SCAN single point, 2 runs (5 atoms): 89 s (1,664 k-points) and 94 s (1,728 k-points) on 4 vCPUs (Intel Xeon).", "Together these used 5.8 vCPU-hours.", "These runs were for 5 cuts of its faces together."]}}